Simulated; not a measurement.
{"material": "amorphous Si₇₄Al₂₆ oxynitride with 37% N", "nominal_atomic_percent": {"Al": 10.09, "N": 22.65, "O": 38.56, "Si": 28.7}, "how_its_cells_were_made": "The learned potential PET-MAD-S 1.6 cooled 6 melts of about 99 atoms (starting temperature 3900 to 4100 K) at 85 to 91 K/ps, with its pressure corrected to DFT's, to 45% of their starting temperature, and then to 300 K in a few ps. VASP, in r²SCAN+rVV10 without spin, then relaxed each glass's atoms and volume at 0 K. Springs kept the hot anions from pairing. So fast a quench leaves more disorder than a real glass has, and the composition may really crystallise or unmix.", "cell": "Number 1 of 6. One cell's values scatter about the glass's.", "atoms_in_the_cell": {"Al": 10, "N": 22, "O": 38, "Si": 28}, "structure": {"method": "A learned potential's quench, last relaxed in r²SCAN+rVV10 by our DFT code.", "cubic_cell_side_angstrom": 10.343, "positions_angstrom": {"Al": [[7.99, 4.04, 2.64], [9.91, 4.65, 10.23], [6.27, 7.43, 2.93], [8.13, 0.42, 2.05], [2.24, 8.63, 2.41], [2.72, 1.0, 6.46], [3.0, 6.74, 5.43], [8.1, 0.27, 9.21], [3.53, 1.66, 4.13], [2.67, 4.81, 8.47]], "N": [[1.07, 8.99, 8.29], [1.93, 6.35, 9.22], [2.88, 5.31, 4.25], [1.23, 8.59, 0.71], [8.16, 1.92, 10.14], [6.64, 0.54, 8.0], [3.71, 2.2, 0.37], [9.58, 8.71, 5.59], [5.99, 3.36, 1.12], [3.74, 0.14, 5.12], [0.83, 0.63, 6.58], [1.95, 0.7, 10.18], [7.27, 7.58, 6.95], [0.11, 6.04, 0.95], [2.76, 2.61, 5.44], [6.9, 4.4, 4.25], [9.89, 1.08, 1.79], [7.75, 7.16, 9.59], [6.22, 0.54, 2.05], [3.73, 0.99, 8.03], [3.57, 9.92, 1.9], [9.12, 5.27, 3.35]], "O": [[5.14, 10.17, 10.08], [5.55, 3.97, 6.6], [5.07, 6.19, 2.8], [0.87, 4.64, 6.06], [8.87, 9.31, 8.04], [8.69, 5.38, 6.14], [0.07, 7.62, 3.15], [4.89, 8.81, 7.98], [6.83, 4.04, 8.9], [2.17, 3.14, 8.58], [10.34, 1.94, 4.32], [4.37, 4.36, 9.3], [9.9, 7.0, 7.81], [3.17, 5.1, 6.79], [8.68, 0.77, 6.16], [8.6, 9.59, 3.32], [5.04, 2.61, 3.64], [9.45, 2.96, 6.62], [7.71, 2.31, 2.79], [7.48, 7.14, 4.44], [5.43, 8.78, 3.6], [8.31, 4.35, 0.81], [6.82, 9.64, 5.51], [0.33, 3.13, 0.24], [5.31, 6.2, 7.96], [3.5, 4.53, 1.56], [8.03, 7.25, 1.93], [8.03, 9.62, 0.47], [6.45, 1.87, 5.54], [0.93, 9.9, 3.52], [9.99, 0.45, 9.57], [4.61, 7.64, 5.79], [5.97, 8.26, 1.24], [1.8, 7.3, 6.52], [9.81, 4.63, 8.5], [2.62, 6.86, 1.81], [2.18, 1.64, 2.67], [2.92, 8.09, 4.07]], "Si": [[9.85, 4.49, 6.91], [7.08, 0.66, 6.38], [5.07, 0.02, 8.48], [2.4, 4.24, 5.54], [4.4, 3.68, 0.55], [5.58, 7.6, 7.2], [8.44, 7.63, 8.2], [7.3, 3.34, 10.3], [5.99, 3.34, 5.15], [10.3, 9.57, 7.04], [2.88, 0.97, 1.21], [0.98, 9.72, 9.81], [5.18, 9.78, 1.32], [5.57, 4.63, 8.09], [7.85, 8.38, 5.57], [6.12, 2.14, 2.39], [8.09, 5.53, 4.67], [4.23, 8.98, 4.63], [3.54, 5.7, 2.72], [9.94, 8.97, 3.94], [1.18, 7.33, 7.98], [9.83, 1.79, 0.27], [10.01, 1.66, 5.9], [0.59, 1.15, 3.05], [9.56, 6.5, 2.3], [7.51, 8.06, 0.55], [1.48, 6.92, 0.47], [2.85, 1.82, 9.22]]}}, "density": {"method": "The volume that VASP's r²SCAN+rVV10 gave after the learned potential's quench.", "known_error": "It was 4% from the measured density (root mean square) in 45 oxide glasses and dense films.", "g_per_cm3": 2.96}, "thermal_conductivity": {"method": "Calculated by the harmonic theory of Allen and Feldman, in r²SCAN+rVV10 without spin, by our plane-wave PAW DFT code. That relaxed the cell's atoms again at its volume, to 0.003 eV/Å, and found its force constants by perturbation theory, at 500 eV and Γ. They were interpolated to 4×4×4 wavevectors, with the long-ranged forces of the Born charges. A mode's diffusivity sums its couplings to the others by the heat flux, and we gave that sum's delta function a Gaussian's standard deviation of 1.7 meV, which is four spacings of the lower half of the modes. The modes have Bose–Einstein statistics, and the structure is frozen at every temperature. Anharmonicity, the long free paths of sound waves, any electrons' heat and a film's interfaces are left out.", "known_error": "It usually reads low, and it failed its check on films. For about 55 bulk oxide glasses at room temperature, it gave a median 0.8 of the measured value, and 0.65 to 1.1 for eight in ten. About a quarter of those were measured as diffusivities, which we multiplied by our own heat capacities. For 19 oxide and nitride films the median was 0.8 too, but that range was 0.5 to 1.6, and it predicted the changes between one laboratory's films no better than assuming none. In–Zn and In–Ga–Zn oxides read 0.45 to 0.75, and no oxide of Hf or Zr could be checked. Other temperatures are nearly unchecked, and the cold values can be much lower still, as Si₃N₄'s was at 100 K.", "at_300_k_w_per_m_k": 1.29, "along_x_y_and_z_at_300_k_w_per_m_k": [1.12, 1.32, 1.44], "by_temperature_w_per_m_k": {"100 K": 0.497, "150 K": 0.787, "200 K": 1.01, "250 K": 1.17, "300 K": 1.29, "400 K": 1.46, "500 K": 1.56, "600 K": 1.62}}, "dielectric_response": {"method": "Perturbation theory in r²SCAN+rVV10 by our DFT code, on a shifted 2×2×2 mesh, with the ions' part from the harmonic modes at Γ. One soft mode can dominate that part in a cell.", "known_error": "These weren't themselves checked against measurements. In 356 oxide cells both constants were a median 2% above those of a method in VASP, whose static constant erred by about 25% against measured oxides. That one was 1.6 to 1.8 times too high for five of nine films with much La or Zr, and only 0.4 to 0.6 of the four highest measured constants, those of Nb₂O₅, SrTa₂O₆, LaLuO₃ and a bismuth borate.", "electronic_dielectric_constant": 3.15, "static_dielectric_constant": 7.64, "mean_born_charges_e": {"Al": 2.89, "N": -2.19, "O": -1.93, "Si": 3.3}}, "run_times": ["r²SCAN+rVV10 relaxation, perturbation theory with a field and Allen–Feldman sums in our DFT code (98 atoms): 413 s on 16 vCPUs (AMD EPYC)."]}